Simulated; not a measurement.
{"material": "amorphous Nd₀.₆B₀.₄O₁.₀₉N₀.₂₇ on GaN", "family": "amorphous insulators on GaN and silicon carbide", "design": {"channel": "GaN", "host": "Nd", "guest": "B", "share": 0.4, "nitrogen": 0.2}, "what": "one periodic stack of amorphous Nd₀.₆B₀.₄O₁.₀₉N₀.₂₇ and GaN(0001), with two interfaces", "formula": "Ga120Nd29B19H18N134O60", "method": "Quenched from the melt with the learned potential PET-MAD, and partly relaxed in r²SCAN (our DFT code) with the channel's inner planes held. The barriers use this stack's line-up, HSE06 edges for the channel, and dielectric-dependent PBE0 edges for the vibrating glass. The channel is two mirrored halves, whose backs are capped with hydrogen and face each other across a gap.", "check_against_measurements": {"summary": "Barriers for holes were compared with 18 photoemission values from three groups, mostly of simple oxides on GaN. A change of insulator within one group's values was 0.63 eV off, against 1.03 eV for predicting no change, but among the metal oxides alone it was hardly better than predicting no change. Barriers for electrons failed the same check (1.6 eV off, no better than no change), and oxynitrides, the interface's own dipole and the other properties are unchecked.", "properties": {"barrier for holes": {"bar": "missed, with an error in a change of 0.63 eV, where 0.5 was allowed and predicting no change gives 1.03", "least_change_taken_as_resolved": "0.65 eV"}}, "failed": {"barrier for electrons": "an error in a change of 1.63 eV, against a bar of 0.50 and 1.60 for predicting no change"}}, "known_limit": "Against 12 measured cases on GaN and SiC, ten of this method's conduction edges were within about 0.8 eV, as often high as low. MgO's was about 3 eV too low, and that of an oxide of Al and Ti 1.5 eV too high. So a change in the barrier for electrons between insulators was no better than predicting none. Where our DFT code holds a lanthanide's 4f shell in the core, it uses pslibrary's PAW files with an added f projector. That projector was set by agreement with VASP, so a repeat in VASP isn't wholly independent.", "caveats": ["The learned potential treated Nd as La. DFT has Nd with its 4f shell in the core, so the edges leave out any 4f levels.", "By our own rule, a cell is partly crystallised if its cations' strongest Bragg peak is over half a perfect crystal's. Glassy ones have 0.15 to 0.4 of it, and some lie between.", "The hybrid's gaps of these glasses can miss those of real films by about 2 eV either way. Silica's is 9.9 eV against a measured 8.9 (Afanas'ev and Stesmans, 2000), and MgO's barriers on GaN are 2.3 eV for holes and 0.1 for electrons, against a measured 1.2 and 2.8 (Supardan and colleagues, 2019)."], "quench_ps": 14.1, "partly_crystallised": false, "strongest_bragg_peak_of_the_cations": 0.31, "barriers_ev": {"electrons": 2.347, "holes": -0.31}, "r2scan_gap_at_one_k_point_ev": 1.316, "largest_force_left_ev_angstrom": 0.074, "structure_from_learned_potential": {"lattice_angstrom": [[9.567, 5.524, 0.0], [-9.567, 5.524, 0.0], [0.0, 0.0, 47.848]], "sites_fractional": [["Ga", 0.9982, 0.4982, 0.5883], ["Ga", 0.1537, 0.827, 0.5878], ["Ga", 0.0057, 0.0069, 0.5868], ["Ga", 0.1699, 0.3359, 0.5865], ["Ga", 0.331, 0.6707, 0.5886], ["Ga", 0.3339, 0.1591, 0.5871], ["Ga", 0.4949, 0.499, 0.5851], ["Ga", 0.6683, 0.8316, 0.5855], ["Ga", 0.503, 0.9974, 0.5854], ["Ga", 0.6636, 0.3322, 0.5837], ["Ga", 0.8282, 0.6631, 0.5841], ["Ga", 0.8332, 0.1661, 0.5834], ["N", 0.1611, 0.6644, 0.5741], ["N", 0.3297, 0.9903, 0.5736], ["N", 0.1718, 0.1698, 0.573], ["N", 0.3319, 0.5052, 0.5733], ["N", 0.5014, 0.8305, 0.5736], ["N", 0.4946, 0.3318, 0.5727], ["N", 0.664, 0.6649, 0.5715], ["N", 0.8339, 0.9991, 0.5736], ["N", 0.6672, 0.1653, 0.571], ["N", 0.8339, 0.4997, 0.5731], ["N", 0.9933, 0.8336, 0.5731], ["N", 0.0019, 0.3338, 0.573], ["Ga", 0.166, 0.6664, 0.5329], ["Ga", 0.3325, 0.9985, 0.5324], ["Ga", 0.1678, 0.1675, 0.5322], ["Ga", 0.3329, 0.5011, 0.5323], ["Ga", 0.4996, 0.8323, 0.5322], ["Ga", 0.4983, 0.3329, 0.5318], ["Ga", 0.6662, 0.6664, 0.5312], ["Ga", 0.8337, 0.9995, 0.5319], ["Ga", 0.6665, 0.1661, 0.5309], ["Ga", 0.8343, 0.5, 0.5318], ["Ga", 0.9999, 0.8338, 0.532], ["Ga", 0.0012, 0.3344, 0.532], ["N", 0.0, 0.5, 0.5187], ["N", 0.1667, 0.8333, 0.5187], ["N", 0.0, 0.0, 0.5187], ["N", 0.1667, 0.3333, 0.5187], ["N", 0.3333, 0.6667, 0.5187], ["N", 0.3333, 0.1667, 0.5187], ["N", 0.5, 0.5, 0.5187], ["N", 0.6667, 0.8333, 0.5187], ["N", 0.5, 0.0, 0.5187], ["N", 0.6667, 0.3333, 0.5187], ["N", 0.8333, 0.6667, 0.5187], ["N", 0.8333, 0.1667, 0.5187], ["Ga", 0.0, 0.5, 0.4778], ["Ga", 0.1667, 0.8333, 0.4778], ["Ga", 0.0, 0.0, 0.4778], ["Ga", 0.1667, 0.3333, 0.4778], ["Ga", 0.3333, 0.6667, 0.4778], ["Ga", 0.3333, 0.1667, 0.4778], ["Ga", 0.5, 0.5, 0.4778], ["Ga", 0.6667, 0.8333, 0.4778], ["Ga", 0.5, 0.0, 0.4778], ["Ga", 0.6667, 0.3333, 0.4778], ["Ga", 0.8333, 0.6667, 0.4778], ["Ga", 0.8333, 0.1667, 0.4778], ["N", 0.1667, 0.6667, 0.4644], ["N", 0.3333, 1.0, 0.4644], ["N", 0.1667, 0.1667, 0.4644], ["N", 0.3333, 0.5, 0.4644], ["N", 0.5, 0.8333, 0.4644], ["N", 0.5, 0.3333, 0.4644], ["N", 0.6667, 0.6667, 0.4644], ["N", 0.8333, 1.0, 0.4644], ["N", 0.6667, 0.1667, 0.4644], ["N", 0.8333, 0.5, 0.4644], ["N", 0.0, 0.8333, 0.4644], ["N", 1.0, 0.3333, 0.4644], ["Ga", 0.1667, 0.6667, 0.4235], ["Ga", 0.3333, 1.0, 0.4235], ["Ga", 0.1667, 0.1667, 0.4235], ["Ga", 0.3333, 0.5, 0.4235], ["Ga", 0.5, 0.8333, 0.4235], ["Ga", 0.5, 0.3333, 0.4235], ["Ga", 0.6667, 0.6667, 0.4235], ["Ga", 0.8333, 1.0, 0.4235], ["Ga", 0.6667, 0.1667, 0.4235], ["Ga", 0.8333, 0.5, 0.4235], ["Ga", 0.0, 0.8333, 0.4235], ["Ga", 1.0, 0.3333, 0.4235], ["N", 0.0, 0.5, 0.4102], ["N", 0.1667, 0.8333, 0.4102], ["N", 0.0, 0.0, 0.4102], ["N", 0.1667, 0.3333, 0.4102], ["N", 0.3333, 0.6667, 0.4102], ["N", 0.3333, 0.1667, 0.4102], ["N", 0.5, 0.5, 0.4102], ["N", 0.6667, 0.8333, 0.4102], ["N", 0.5, 0.0, 0.4102], ["N", 0.6667, 0.3333, 0.4102], ["N", 0.8333, 0.6667, 0.4102], ["N", 0.8333, 0.1667, 0.4102], ["Ga", 0.0, 0.5, 0.3693], ["Ga", 0.1667, 0.8333, 0.3693], ["Ga", 0.0, 0.0, 0.3693], ["Ga", 0.1667, 0.3333, 0.3693], ["Ga", 0.3333, 0.6667, 0.3693], ["Ga", 0.3333, 0.1667, 0.3693], ["Ga", 0.5, 0.5, 0.3693], ["Ga", 0.6667, 0.8333, 0.3693], ["Ga", 0.5, 0.0, 0.3693], ["Ga", 0.6667, 0.3333, 0.3693], ["Ga", 0.8333, 0.6667, 0.3693], ["Ga", 0.8333, 0.1667, 0.3693], ["N", 0.1667, 0.6667, 0.3559], ["N", 0.3333, 1.0, 0.3559], ["N", 0.1667, 0.1667, 0.3559], ["N", 0.3333, 0.5, 0.3559], ["N", 0.5, 0.8333, 0.3559], ["N", 0.5, 0.3333, 0.3559], ["N", 0.6667, 0.6667, 0.3559], ["N", 0.8333, 1.0, 0.3559], ["N", 0.6667, 0.1667, 0.3559], ["N", 0.8333, 0.5, 0.3559], ["N", 0.0, 0.8333, 0.3559], ["N", 1.0, 0.3333, 0.3559], ["H", 0.3333, 1.0, 0.3346], ["H", 0.1667, 0.1667, 0.3346], ["H", 0.3333, 0.5, 0.3346], ["H", 0.5, 0.8333, 0.3346], ["H", 0.6667, 0.6667, 0.3346], ["H", 0.6667, 0.1667, 0.3346], ["H", 0.8333, 0.5, 0.3346], ["H", 0.0, 0.8333, 0.3346], ["H", 1.0, 0.3333, 0.3346], ["Ga", 0.0012, 0.4984, 0.9973], ["Ga", 0.1668, 0.832, 0.006], ["Ga", 0.0056, 0.0099, 0.9993], ["Ga", 0.1787, 0.3432, 0.0015], ["Ga", 0.3344, 0.666, 0.9994], ["Ga", 0.3328, 0.1691, 0.0007], ["Ga", 0.5041, 0.502, 0.0018], ["Ga", 0.6717, 0.8274, 0.001], ["Ga", 0.5052, 0.001, 0.0071], ["Ga", 0.6702, 0.3308, 0.9996], ["Ga", 0.8225, 0.6569, 0.9986], ["Ga", 0.8336, 0.1676, 0.9971], ["N", 0.1674, 0.6661, 0.013], ["N", 0.3353, 0.0005, 0.013], ["N", 0.1702, 0.1714, 0.0145], ["N", 0.3388, 0.5065, 0.016], ["N", 0.5036, 0.8331, 0.0129], ["N", 0.5028, 0.331, 0.0128], ["N", 0.6687, 0.6648, 0.0162], ["N", 0.8361, 0.0024, 0.0123], ["N", 0.6699, 0.1667, 0.0147], ["N", 0.8363, 0.4977, 0.0126], ["N", 0.9981, 0.8335, 0.0103], ["N", 0.0034, 0.3334, 0.0118], ["Ga", 0.1664, 0.6639, 0.0547], ["Ga", 0.3337, 0.0015, 0.0558], ["Ga", 0.1668, 0.1678, 0.0549], ["Ga", 0.3342, 0.5004, 0.0554], ["Ga", 0.5005, 0.8309, 0.0549], ["Ga", 0.5012, 0.3339, 0.0541], ["Ga", 0.6668, 0.6661, 0.0555], ["Ga", 0.8337, 0.0012, 0.0536], ["Ga", 0.6696, 0.169, 0.0553], ["Ga", 0.8341, 0.4999, 0.0536], ["Ga", 0.997, 0.833, 0.0542], ["Ga", 0.0003, 0.3332, 0.0533], ["N", 0.0, 0.5, 0.0677], ["N", 0.1667, 0.8333, 0.0677], ["N", 0.0, 0.0, 0.0677], ["N", 0.1667, 0.3333, 0.0677], ["N", 0.3333, 0.6667, 0.0677], ["N", 0.3333, 0.1667, 0.0677], ["N", 0.5, 0.5, 0.0677], ["N", 0.6667, 0.8333, 0.0677], ["N", 0.5, 0.0, 0.0677], ["N", 0.6667, 0.3333, 0.0677], ["N", 0.8333, 0.6667, 0.0677], ["N", 0.8333, 0.1667, 0.0677], ["Ga", 0.0, 0.5, 0.1086], ["Ga", 0.1667, 0.8333, 0.1086], ["Ga", 0.0, 0.0, 0.1086], ["Ga", 0.1667, 0.3333, 0.1086], ["Ga", 0.3333, 0.6667, 0.1086], ["Ga", 0.3333, 0.1667, 0.1086], ["Ga", 0.5, 0.5, 0.1086], ["Ga", 0.6667, 0.8333, 0.1086], ["Ga", 0.5, 0.0, 0.1086], ["Ga", 0.6667, 0.3333, 0.1086], ["Ga", 0.8333, 0.6667, 0.1086], ["Ga", 0.8333, 0.1667, 0.1086], ["N", 0.1667, 0.6667, 0.1219], ["N", 0.3333, 1.0, 0.1219], ["N", 0.1667, 0.1667, 0.1219], ["N", 0.3333, 0.5, 0.1219], ["N", 0.5, 0.8333, 0.1219], ["N", 0.5, 0.3333, 0.1219], ["N", 0.6667, 0.6667, 0.1219], ["N", 0.8333, 1.0, 0.1219], ["N", 0.6667, 0.1667, 0.1219], ["N", 0.8333, 0.5, 0.1219], ["N", 0.0, 0.8333, 0.1219], ["N", 1.0, 0.3333, 0.1219], ["Ga", 0.1667, 0.6667, 0.1628], ["Ga", 0.3333, 1.0, 0.1628], ["Ga", 0.1667, 0.1667, 0.1628], ["Ga", 0.3333, 0.5, 0.1628], ["Ga", 0.5, 0.8333, 0.1628], ["Ga", 0.5, 0.3333, 0.1628], ["Ga", 0.6667, 0.6667, 0.1628], ["Ga", 0.8333, 1.0, 0.1628], ["Ga", 0.6667, 0.1667, 0.1628], ["Ga", 0.8333, 0.5, 0.1628], ["Ga", 0.0, 0.8333, 0.1628], ["Ga", 1.0, 0.3333, 0.1628], ["N", 0.0, 0.5, 0.1762], ["N", 0.1667, 0.8333, 0.1762], ["N", 0.0, 0.0, 0.1762], ["N", 0.1667, 0.3333, 0.1762], ["N", 0.3333, 0.6667, 0.1762], ["N", 0.3333, 0.1667, 0.1762], ["N", 0.5, 0.5, 0.1762], ["N", 0.6667, 0.8333, 0.1762], ["N", 0.5, 0.0, 0.1762], ["N", 0.6667, 0.3333, 0.1762], ["N", 0.8333, 0.6667, 0.1762], ["N", 0.8333, 0.1667, 0.1762], ["Ga", 0.0, 0.5, 0.2171], ["Ga", 0.1667, 0.8333, 0.2171], ["Ga", 0.0, 0.0, 0.2171], ["Ga", 0.1667, 0.3333, 0.2171], ["Ga", 0.3333, 0.6667, 0.2171], ["Ga", 0.3333, 0.1667, 0.2171], ["Ga", 0.5, 0.5, 0.2171], ["Ga", 0.6667, 0.8333, 0.2171], ["Ga", 0.5, 0.0, 0.2171], ["Ga", 0.6667, 0.3333, 0.2171], ["Ga", 0.8333, 0.6667, 0.2171], ["Ga", 0.8333, 0.1667, 0.2171], ["N", 0.1667, 0.6667, 0.2305], ["N", 0.3333, 1.0, 0.2305], ["N", 0.1667, 0.1667, 0.2305], ["N", 0.3333, 0.5, 0.2305], ["N", 0.5, 0.8333, 0.2305], ["N", 0.5, 0.3333, 0.2305], ["N", 0.6667, 0.6667, 0.2305], ["N", 0.8333, 1.0, 0.2305], ["N", 0.6667, 0.1667, 0.2305], ["N", 0.8333, 0.5, 0.2305], ["N", 0.0, 0.8333, 0.2305], ["N", 1.0, 0.3333, 0.2305], ["H", 0.3333, 1.0, 0.2518], ["H", 0.1667, 0.1667, 0.2518], ["H", 0.3333, 0.5, 0.2518], ["H", 0.5, 0.8333, 0.2518], ["H", 0.6667, 0.6667, 0.2518], ["H", 0.6667, 0.1667, 0.2518], ["H", 0.8333, 0.5, 0.2518], ["H", 0.0, 0.8333, 0.2518], ["H", 1.0, 0.3333, 0.2518], ["O", 0.5365, 0.8794, 0.8632], ["O", 0.8837, 0.5808, 0.7705], ["Nd", 0.9988, 0.0996, 0.8535], ["O", 0.2769, 0.6164, 0.7392], ["N", 0.6394, 0.5996, 0.6911], ["Nd", 0.0972, 0.5832, 0.7772], ["B", 0.2738, 0.8635, 0.7898], ["O", 0.0704, 0.237, 0.8094], ["O", 0.1729, 0.6999, 0.6825], ["O", 0.4855, 0.8543, 0.6888], ["Nd", 0.7712, 0.9593, 0.928], ["N", 0.6827, 0.711, 0.7595], ["O", 0.7611, 0.0581, 0.8474], ["O", 0.2562, 0.5072, 0.896], ["Nd", 0.6825, 0.0059, 0.6643], ["Nd", 0.5609, 0.0222, 0.8179], ["B", 0.9942, 0.8726, 0.8882], ["B", 0.6759, 0.7959, 0.7779], ["O", 0.756, 0.6057, 0.9629], ["O", 0.475, 0.3635, 0.6722], ["N", 0.9715, 0.4582, 0.6291], ["O", 0.6501, 0.651, 0.9236], ["N", 0.2083, 0.8739, 0.7671], ["O", 0.5173, 0.8561, 0.9307], ["O", 0.0296, 0.6573, 0.8256], ["O", 0.0139, 0.9448, 0.81], ["B", 0.5015, 0.494, 0.6832], ["N", 0.0574, 0.2911, 0.6909], ["Nd", 0.4402, 0.972, 0.8984], ["O", 0.3259, 0.1234, 0.6251], ["Nd", 0.2221, 0.1208, 0.7851], ["N", 0.317, 0.8364, 0.8137], ["Nd", 0.2246, 0.2064, 0.6518], ["O", 0.6886, 0.8021, 0.6259], ["B", 0.0389, 0.6676, 0.6886], ["O", 0.77, 0.6394, 0.6243], ["Nd", 0.4684, 0.2365, 0.7138], ["O", 0.0139, 0.5099, 0.9593], ["O", 0.1953, 0.3566, 0.6251], ["Nd", 0.6486, 0.3465, 0.7809], ["O", 0.3619, 0.1528, 0.8994], ["B", 0.0894, 0.356, 0.822], ["O", 0.7469, 0.8883, 0.8794], ["Nd", 0.7974, 0.2867, 0.8771], ["B", 0.9099, 0.3205, 0.6285], ["B", 0.6783, 0.9381, 0.8633], ["N", 0.6381, 0.2989, 0.6221], ["Nd", 0.812, 0.6391, 0.7272], ["N", 0.5409, 0.0265, 0.6256], ["O", 0.3775, 0.4976, 0.6896], ["Nd", 0.0555, 0.3517, 0.9298], ["O", 0.9397, 0.816, 0.8616], ["O", 0.5589, 0.1428, 0.8601], ["Nd", 0.4752, 0.2943, 0.849], ["Nd", 0.164, 0.6006, 0.8557], ["O", 0.2419, 0.1572, 0.8372], ["O", 0.002, 0.3621, 0.7543], ["O", 0.5223, 0.551, 0.6234], ["B", 0.1788, 0.1352, 0.9507], ["O", 0.0278, 0.0332, 0.6248], ["O", 0.0773, 0.1466, 0.7537], ["O", 0.2972, 0.8265, 0.943], ["Nd", 0.8598, 0.7015, 0.808], ["B", 0.98, 0.1526, 0.6866], ["Nd", 0.724, 0.4425, 0.6596], ["B", 0.3719, 0.5304, 0.9602], ["Nd", 0.7077, 0.6421, 0.8802], ["O", 0.175, 0.4874, 0.8117], ["O", 0.9304, 0.7916, 0.9109], ["N", 0.1129, 0.0084, 0.8878], ["O", 0.6502, 0.2774, 0.962], ["O", 0.1048, 0.8126, 0.6257], ["O", 0.0456, 0.0685, 0.9616], ["Nd", 0.5362, 0.3655, 0.9274], ["Nd", 0.8859, 0.12, 0.776], ["O", 0.0241, 0.3425, 0.8476], ["O", 0.3196, 0.7012, 0.6263], ["O", 0.918, 0.1769, 0.8995], ["O", 0.212, 0.7967, 0.8823], ["O", 0.6659, 0.4852, 0.8226], ["Nd", 0.207, 0.5254, 0.6569], ["Nd", 0.0585, 0.6821, 0.9255], ["O", 0.3764, 0.2971, 0.7502], ["O", 0.9324, 0.5322, 0.6928], ["O", 0.7001, 0.7943, 0.9647], ["N", 0.4524, 0.457, 0.8821], ["B", 0.6526, 0.6613, 0.6254], ["N", 0.5015, 0.5291, 0.9625], ["Nd", 0.9305, 0.8474, 0.6519], ["O", 0.3121, 0.0285, 0.6902], ["B", 0.7074, 0.2042, 0.9476], ["O", 0.2981, 0.1507, 0.9627], ["O", 0.7398, 0.0696, 0.734], ["O", 0.6888, 0.4243, 0.8909], ["B", 0.355, 0.4842, 0.889], ["O", 0.0013, 0.4931, 0.8976], ["O", 0.5377, 0.0976, 0.7369], ["B", 0.6017, 0.0189, 0.7407], ["Nd", 0.2021, 0.364, 0.7344], ["Nd", 0.3111, 0.9072, 0.6491], ["O", 0.5179, 0.8855, 0.75], ["O", 0.4614, 0.1741, 0.8042], ["B", 0.3922, 0.7779, 0.9446], ["O", 0.74, 0.2081, 0.7918], ["N", 0.352, 0.6503, 0.9603], ["O", 0.2447, 0.3975, 0.9639], ["O", 0.6981, 0.2224, 0.6774], ["B", 0.6544, 0.6494, 0.9533], ["Nd", 0.1744, 0.917, 0.8425], ["B", 0.5873, 0.1644, 0.6263], ["O", 0.6577, 0.1713, 0.9202], ["B", 0.2245, 0.1143, 0.903], ["O", 0.6886, 0.8818, 0.7973], ["Nd", 0.3122, 0.8623, 0.7229], ["Nd", 0.8455, 0.307, 0.7163], ["N", 0.805, 0.1662, 0.9584], ["Nd", 0.512, 0.7057, 0.7209], ["O", 0.1947, 0.1902, 0.9236], ["O", 0.8522, 0.1876, 0.6248], ["O", 0.697, 0.3973, 0.73], ["O", 0.0077, 0.7718, 0.6933], ["N", 0.9034, 0.0179, 0.6802]]}, "structure_after_r2scan": {"lattice_angstrom": [[9.567, 5.524, 0.0], [-9.567, 5.524, 0.0], [0.0, 0.0, 47.848]], "sites_fractional": [["Ga", 0.9991, 0.4998, 0.589], ["Ga", 0.1527, 0.829, 0.5888], ["Ga", 0.0065, 0.0091, 0.5875], ["Ga", 0.1706, 0.3382, 0.5876], ["Ga", 0.3299, 0.6721, 0.5895], ["Ga", 0.3329, 0.1607, 0.5879], ["Ga", 0.4949, 0.5003, 0.5853], ["Ga", 0.6681, 0.8328, 0.586], ["Ga", 0.5019, 0.9991, 0.5867], ["Ga", 0.6632, 0.3335, 0.5845], ["Ga", 0.8292, 0.6645, 0.5851], ["Ga", 0.8327, 0.1676, 0.5843], ["N", 0.1606, 0.6664, 0.5743], ["N", 0.3293, 0.992, 0.5739], ["N", 0.1717, 0.1722, 0.5732], ["N", 0.3322, 0.5073, 0.5735], ["N", 0.5014, 0.8327, 0.5741], ["N", 0.4943, 0.3329, 0.5728], ["N", 0.6651, 0.6663, 0.5717], ["N", 0.8338, 0.0009, 0.5739], ["N", 0.6667, 0.1663, 0.5715], ["N", 0.8339, 0.5009, 0.5735], ["N", 0.9926, 0.8352, 0.5733], ["N", 0.0018, 0.3347, 0.5733], ["Ga", 0.1658, 0.6667, 0.5333], ["Ga", 0.3323, 0.9985, 0.533], ["Ga", 0.168, 0.1681, 0.5327], ["Ga", 0.3327, 0.5014, 0.5327], ["Ga", 0.4995, 0.8328, 0.5328], ["Ga", 0.4981, 0.3328, 0.5322], ["Ga", 0.6665, 0.6666, 0.5315], ["Ga", 0.8338, 0.9998, 0.5324], ["Ga", 0.6663, 0.166, 0.5315], ["Ga", 0.8344, 0.5003, 0.5323], ["Ga", 0.9997, 0.834, 0.5325], ["Ga", 0.0013, 0.3345, 0.5325], ["N", 0.0, 0.5, 0.5187], ["N", 0.1667, 0.8333, 0.5187], ["N", 0.0, 0.0, 0.5187], ["N", 0.1667, 0.3333, 0.5187], ["N", 0.3333, 0.6667, 0.5187], ["N", 0.3333, 0.1667, 0.5187], ["N", 0.5, 0.5, 0.5187], ["N", 0.6667, 0.8333, 0.5187], ["N", 0.5, 0.0, 0.5187], ["N", 0.6667, 0.3333, 0.5187], ["N", 0.8333, 0.6667, 0.5187], ["N", 0.8333, 0.1667, 0.5187], ["Ga", 0.0, 0.5, 0.4778], ["Ga", 0.1667, 0.8333, 0.4778], ["Ga", 0.0, 0.0, 0.4778], ["Ga", 0.1667, 0.3333, 0.4778], ["Ga", 0.3333, 0.6667, 0.4778], ["Ga", 0.3333, 0.1667, 0.4778], ["Ga", 0.5, 0.5, 0.4778], ["Ga", 0.6667, 0.8333, 0.4778], ["Ga", 0.5, 0.0, 0.4778], ["Ga", 0.6667, 0.3333, 0.4778], ["Ga", 0.8333, 0.6667, 0.4778], ["Ga", 0.8333, 0.1667, 0.4778], ["N", 0.1667, 0.6667, 0.4644], ["N", 0.3333, 1.0, 0.4644], ["N", 0.1667, 0.1667, 0.4644], ["N", 0.3333, 0.5, 0.4644], ["N", 0.5, 0.8333, 0.4644], ["N", 0.5, 0.3333, 0.4644], ["N", 0.6667, 0.6667, 0.4644], ["N", 0.8333, 1.0, 0.4644], ["N", 0.6667, 0.1667, 0.4644], ["N", 0.8333, 0.5, 0.4644], ["N", 0.0, 0.8333, 0.4644], ["N", 1.0, 0.3333, 0.4644], ["Ga", 0.1667, 0.6667, 0.4235], ["Ga", 0.3333, 1.0, 0.4235], ["Ga", 0.1667, 0.1667, 0.4235], ["Ga", 0.3333, 0.5, 0.4235], ["Ga", 0.5, 0.8333, 0.4235], ["Ga", 0.5, 0.3333, 0.4235], ["Ga", 0.6667, 0.6667, 0.4235], ["Ga", 0.8333, 1.0, 0.4235], ["Ga", 0.6667, 0.1667, 0.4235], ["Ga", 0.8333, 0.5, 0.4235], ["Ga", 0.0, 0.8333, 0.4235], ["Ga", 1.0, 0.3333, 0.4235], ["N", 0.0, 0.5, 0.4102], ["N", 0.1667, 0.8333, 0.4102], ["N", 0.0, 0.0, 0.4102], ["N", 0.1667, 0.3333, 0.4102], ["N", 0.3333, 0.6667, 0.4102], ["N", 0.3333, 0.1667, 0.4102], ["N", 0.5, 0.5, 0.4102], ["N", 0.6667, 0.8333, 0.4102], ["N", 0.5, 0.0, 0.4102], ["N", 0.6667, 0.3333, 0.4102], ["N", 0.8333, 0.6667, 0.4102], ["N", 0.8333, 0.1667, 0.4102], ["Ga", 0.0, 0.5, 0.3693], ["Ga", 0.1667, 0.8333, 0.3693], ["Ga", 0.0, 0.0, 0.3693], ["Ga", 0.1667, 0.3333, 0.3693], ["Ga", 0.3333, 0.6667, 0.3693], ["Ga", 0.3333, 0.1667, 0.3693], ["Ga", 0.5, 0.5, 0.3693], ["Ga", 0.6667, 0.8333, 0.3693], ["Ga", 0.5, 0.0, 0.3693], ["Ga", 0.6667, 0.3333, 0.3693], ["Ga", 0.8333, 0.6667, 0.3693], ["Ga", 0.8333, 0.1667, 0.3693], ["N", 0.1667, 0.6667, 0.3559], ["N", 0.3333, 1.0, 0.3559], ["N", 0.1667, 0.1667, 0.3559], ["N", 0.3333, 0.5, 0.3559], ["N", 0.5, 0.8333, 0.3559], ["N", 0.5, 0.3333, 0.3559], ["N", 0.6667, 0.6667, 0.3559], ["N", 0.8333, 1.0, 0.3559], ["N", 0.6667, 0.1667, 0.3559], ["N", 0.8333, 0.5, 0.3559], ["N", 0.0, 0.8333, 0.3559], ["N", 1.0, 0.3333, 0.3559], ["H", 0.3333, 1.0, 0.3346], ["H", 0.1667, 0.1667, 0.3346], ["H", 0.3333, 0.5, 0.3346], ["H", 0.5, 0.8333, 0.3346], ["H", 0.6667, 0.6667, 0.3346], ["H", 0.6667, 0.1667, 0.3346], ["H", 0.8333, 0.5, 0.3346], ["H", 0.0, 0.8333, 0.3346], ["H", 1.0, 0.3333, 0.3346], ["Ga", 0.9999, 0.4954, 0.9961], ["Ga", 0.1679, 0.8303, 0.0036], ["Ga", 0.0054, 0.0088, 0.9988], ["Ga", 0.177, 0.3415, 0.0003], ["Ga", 0.333, 0.6634, 0.9989], ["Ga", 0.3323, 0.1688, 0.9999], ["Ga", 0.5038, 0.5008, 0.9996], ["Ga", 0.671, 0.8278, 0.0009], ["Ga", 0.5047, 0.0009, 0.0062], ["Ga", 0.6688, 0.3284, 0.998], ["Ga", 0.8209, 0.6561, 0.9974], ["Ga", 0.831, 0.1642, 0.996], ["N", 0.1663, 0.6642, 0.0127], ["N", 0.3343, 0.0001, 0.0127], ["N", 0.1704, 0.1711, 0.0143], ["N", 0.3388, 0.504, 0.0152], ["N", 0.5017, 0.8323, 0.0129], ["N", 0.5028, 0.3308, 0.0122], ["N", 0.6664, 0.6624, 0.0156], ["N", 0.8364, 0.0015, 0.0124], ["N", 0.6694, 0.1664, 0.0144], ["N", 0.8347, 0.4963, 0.0117], ["N", 0.9988, 0.8323, 0.01], ["N", 0.0019, 0.3309, 0.0115], ["Ga", 0.166, 0.664, 0.054], ["Ga", 0.3331, 0.0012, 0.0551], ["Ga", 0.1668, 0.1681, 0.0544], ["Ga", 0.3343, 0.5, 0.0546], ["Ga", 0.5002, 0.8311, 0.0545], ["Ga", 0.5014, 0.3342, 0.0534], ["Ga", 0.6663, 0.6653, 0.0549], ["Ga", 0.834, 0.0015, 0.0533], ["Ga", 0.6695, 0.169, 0.0548], ["Ga", 0.8338, 0.4996, 0.0528], ["Ga", 0.9973, 0.8327, 0.0534], ["Ga", 0.0001, 0.3328, 0.0527], ["N", 0.0, 0.5, 0.0677], ["N", 0.1667, 0.8333, 0.0677], ["N", 0.0, 0.0, 0.0677], ["N", 0.1667, 0.3333, 0.0677], ["N", 0.3333, 0.6667, 0.0677], ["N", 0.3333, 0.1667, 0.0677], ["N", 0.5, 0.5, 0.0677], ["N", 0.6667, 0.8333, 0.0677], ["N", 0.5, 0.0, 0.0677], ["N", 0.6667, 0.3333, 0.0677], ["N", 0.8333, 0.6667, 0.0677], ["N", 0.8333, 0.1667, 0.0677], ["Ga", 0.0, 0.5, 0.1086], ["Ga", 0.1667, 0.8333, 0.1086], ["Ga", 0.0, 0.0, 0.1086], ["Ga", 0.1667, 0.3333, 0.1086], ["Ga", 0.3333, 0.6667, 0.1086], ["Ga", 0.3333, 0.1667, 0.1086], ["Ga", 0.5, 0.5, 0.1086], ["Ga", 0.6667, 0.8333, 0.1086], ["Ga", 0.5, 0.0, 0.1086], ["Ga", 0.6667, 0.3333, 0.1086], ["Ga", 0.8333, 0.6667, 0.1086], ["Ga", 0.8333, 0.1667, 0.1086], ["N", 0.1667, 0.6667, 0.1219], ["N", 0.3333, 1.0, 0.1219], ["N", 0.1667, 0.1667, 0.1219], ["N", 0.3333, 0.5, 0.1219], ["N", 0.5, 0.8333, 0.1219], ["N", 0.5, 0.3333, 0.1219], ["N", 0.6667, 0.6667, 0.1219], ["N", 0.8333, 1.0, 0.1219], ["N", 0.6667, 0.1667, 0.1219], ["N", 0.8333, 0.5, 0.1219], ["N", 0.0, 0.8333, 0.1219], ["N", 1.0, 0.3333, 0.1219], ["Ga", 0.1667, 0.6667, 0.1628], ["Ga", 0.3333, 1.0, 0.1628], ["Ga", 0.1667, 0.1667, 0.1628], ["Ga", 0.3333, 0.5, 0.1628], ["Ga", 0.5, 0.8333, 0.1628], ["Ga", 0.5, 0.3333, 0.1628], ["Ga", 0.6667, 0.6667, 0.1628], ["Ga", 0.8333, 1.0, 0.1628], ["Ga", 0.6667, 0.1667, 0.1628], ["Ga", 0.8333, 0.5, 0.1628], ["Ga", 0.0, 0.8333, 0.1628], ["Ga", 1.0, 0.3333, 0.1628], ["N", 0.0, 0.5, 0.1762], ["N", 0.1667, 0.8333, 0.1762], ["N", 0.0, 0.0, 0.1762], ["N", 0.1667, 0.3333, 0.1762], ["N", 0.3333, 0.6667, 0.1762], ["N", 0.3333, 0.1667, 0.1762], ["N", 0.5, 0.5, 0.1762], ["N", 0.6667, 0.8333, 0.1762], ["N", 0.5, 0.0, 0.1762], ["N", 0.6667, 0.3333, 0.1762], ["N", 0.8333, 0.6667, 0.1762], ["N", 0.8333, 0.1667, 0.1762], ["Ga", 0.0, 0.5, 0.2171], ["Ga", 0.1667, 0.8333, 0.2171], ["Ga", 0.0, 0.0, 0.2171], ["Ga", 0.1667, 0.3333, 0.2171], ["Ga", 0.3333, 0.6667, 0.2171], ["Ga", 0.3333, 0.1667, 0.2171], ["Ga", 0.5, 0.5, 0.2171], ["Ga", 0.6667, 0.8333, 0.2171], ["Ga", 0.5, 0.0, 0.2171], ["Ga", 0.6667, 0.3333, 0.2171], ["Ga", 0.8333, 0.6667, 0.2171], ["Ga", 0.8333, 0.1667, 0.2171], ["N", 0.1667, 0.6667, 0.2305], ["N", 0.3333, 1.0, 0.2305], ["N", 0.1667, 0.1667, 0.2305], ["N", 0.3333, 0.5, 0.2305], ["N", 0.5, 0.8333, 0.2305], ["N", 0.5, 0.3333, 0.2305], ["N", 0.6667, 0.6667, 0.2305], ["N", 0.8333, 1.0, 0.2305], ["N", 0.6667, 0.1667, 0.2305], ["N", 0.8333, 0.5, 0.2305], ["N", 0.0, 0.8333, 0.2305], ["N", 1.0, 0.3333, 0.2305], ["H", 0.3333, 1.0, 0.2518], ["H", 0.1667, 0.1667, 0.2518], ["H", 0.3333, 0.5, 0.2518], ["H", 0.5, 0.8333, 0.2518], ["H", 0.6667, 0.6667, 0.2518], ["H", 0.6667, 0.1667, 0.2518], ["H", 0.8333, 0.5, 0.2518], ["H", 0.0, 0.8333, 0.2518], ["H", 1.0, 0.3333, 0.2518], ["O", 0.5241, 0.8753, 0.8622], ["O", 0.88, 0.5784, 0.7702], ["Nd", 0.9779, 0.0845, 0.8549], ["O", 0.2739, 0.6133, 0.7377], ["N", 0.6302, 0.5923, 0.6913], ["Nd", 0.0942, 0.5847, 0.7782], ["B", 0.266, 0.8661, 0.7886], ["O", 0.0457, 0.2184, 0.8115], ["O", 0.1609, 0.7034, 0.6822], ["O", 0.4784, 0.8505, 0.6881], ["Nd", 0.7394, 0.9375, 0.9251], ["N", 0.6822, 0.7185, 0.757], ["O", 0.748, 0.0525, 0.8467], ["O", 0.2398, 0.4803, 0.8953], ["Nd", 0.6734, 0.0204, 0.6671], ["Nd", 0.5534, 0.0303, 0.8176], ["B", 0.9824, 0.8523, 0.8872], ["B", 0.682, 0.8103, 0.7746], ["O", 0.7553, 0.6119, 0.9618], ["O", 0.4638, 0.3562, 0.6734], ["N", 0.9778, 0.461, 0.6293], ["O", 0.6569, 0.6776, 0.9227], ["N", 0.1982, 0.8581, 0.7649], ["O", 0.4976, 0.8463, 0.9282], ["O", 0.0251, 0.6474, 0.8257], ["O", 0.0178, 0.9292, 0.8095], ["B", 0.4911, 0.4884, 0.6836], ["N", 0.0531, 0.2928, 0.6904], ["Nd", 0.4261, 0.9587, 0.8957], ["O", 0.3243, 0.1276, 0.6256], ["Nd", 0.2082, 0.1175, 0.7863], ["N", 0.3136, 0.8543, 0.8135], ["Nd", 0.2222, 0.2104, 0.6525], ["O", 0.6898, 0.8021, 0.6257], ["B", 0.0255, 0.6697, 0.6876], ["O", 0.7732, 0.6419, 0.6257], ["Nd", 0.4593, 0.231, 0.7146], ["O", 0.0083, 0.4963, 0.9584], ["O", 0.1994, 0.363, 0.6259], ["Nd", 0.6429, 0.3525, 0.7815], ["O", 0.3449, 0.1284, 0.8995], ["B", 0.066, 0.3396, 0.8235], ["O", 0.7335, 0.8742, 0.8765], ["Nd", 0.7824, 0.268, 0.8778], ["B", 0.9092, 0.3232, 0.6295], ["B", 0.665, 0.9292, 0.8616], ["N", 0.6389, 0.3034, 0.6227], ["Nd", 0.8019, 0.637, 0.7273], ["N", 0.5333, 0.0293, 0.6269], ["O", 0.3691, 0.4974, 0.6883], ["Nd", 0.0415, 0.3337, 0.9285], ["O", 0.925, 0.8025, 0.8604], ["O", 0.5457, 0.1369, 0.8595], ["Nd", 0.4654, 0.2871, 0.8482], ["Nd", 0.1397, 0.5783, 0.8567], ["O", 0.2308, 0.1479, 0.8381], ["O", 0.9987, 0.3683, 0.7542], ["O", 0.5253, 0.5502, 0.6233], ["B", 0.179, 0.1366, 0.9501], ["O", 0.0298, 0.0404, 0.6251], ["O", 0.0701, 0.1492, 0.7552], ["O", 0.2845, 0.8197, 0.9451], ["Nd", 0.86, 0.6929, 0.8082], ["B", 0.9702, 0.1544, 0.6859], ["Nd", 0.7109, 0.4424, 0.6615], ["B", 0.3673, 0.5251, 0.9587], ["Nd", 0.7036, 0.6263, 0.8809], ["O", 0.1525, 0.471, 0.8131], ["O", 0.9259, 0.7585, 0.9085], ["N", 0.0925, 0.9925, 0.8883], ["O", 0.6405, 0.2677, 0.9608], ["O", 0.1015, 0.8184, 0.6261], ["O", 0.0477, 0.0678, 0.9616], ["Nd", 0.5143, 0.3386, 0.9257], ["Nd", 0.879, 0.1351, 0.775], ["O", 0.9999, 0.3272, 0.849], ["O", 0.3137, 0.7008, 0.6267], ["O", 0.9019, 0.1574, 0.899], ["O", 0.2028, 0.7801, 0.8828], ["O", 0.6588, 0.4859, 0.8244], ["Nd", 0.2027, 0.5296, 0.6582], ["Nd", 0.0577, 0.6681, 0.9243], ["O", 0.362, 0.2957, 0.7481], ["O", 0.9208, 0.5326, 0.6916], ["O", 0.6915, 0.7964, 0.9647], ["N", 0.449, 0.4438, 0.8845], ["B", 0.6539, 0.6615, 0.6259], ["N", 0.4984, 0.5239, 0.9599], ["Nd", 0.9195, 0.8545, 0.6523], ["O", 0.3064, 0.0261, 0.6899], ["B", 0.6956, 0.1901, 0.9467], ["O", 0.3015, 0.156, 0.9618], ["O", 0.7332, 0.0889, 0.7335], ["O", 0.6793, 0.4096, 0.8919], ["B", 0.3451, 0.4644, 0.89], ["O", 0.9895, 0.4726, 0.8975], ["O", 0.5143, 0.0859, 0.7374], ["B", 0.5927, 0.021, 0.7399], ["Nd", 0.1934, 0.3614, 0.7338], ["Nd", 0.3046, 0.9078, 0.6502], ["O", 0.5189, 0.8836, 0.7472], ["O", 0.4533, 0.1832, 0.8037], ["B", 0.3798, 0.7711, 0.9444], ["O", 0.7303, 0.2158, 0.7921], ["N", 0.3487, 0.6462, 0.96], ["O", 0.2383, 0.3921, 0.9626], ["O", 0.6896, 0.2305, 0.6791], ["B", 0.6528, 0.6543, 0.9518], ["Nd", 0.1626, 0.9081, 0.8429], ["B", 0.5811, 0.1682, 0.6273], ["O", 0.6418, 0.1508, 0.9196], ["B", 0.2084, 0.0963, 0.9027], ["O", 0.6969, 0.9029, 0.7928], ["Nd", 0.3104, 0.8574, 0.7229], ["Nd", 0.8452, 0.3224, 0.7172], ["N", 0.794, 0.1531, 0.9576], ["Nd", 0.5045, 0.7009, 0.72], ["O", 0.1899, 0.1853, 0.9225], ["O", 0.8467, 0.1897, 0.6253], ["O", 0.6874, 0.3947, 0.7309], ["O", 0.9859, 0.7685, 0.6914], ["N", 0.8881, 0.0204, 0.6791]]}, "definitions": "The barrier for holes is the channel's valence edge less the insulator's, and that for electrons is the insulator's conduction edge less the channel's. By our own rule, the glass's valence edge passes over one filled level for every 20 anions, which in oxides usually puts it 0.2 to 0.7 eV under the highest, and with nitrogen can put it further. Its conduction edge passes over up to as many empty levels that are spread over fewer than ten atoms.", "run_times": ["r²SCAN and HSE06 on the channel's crystal in our DFT code (4 atoms): 11 s on 16 vCPUs (Intel Xeon).", "melt, quench and vibrations of the glass with PET-MAD, 6 runs (106 atoms): 1,444 to 1,921 s each on 4 vCPUs (AMD EPYC).", "r²SCAN relaxation of the glass in our DFT code, 6 runs (106 atoms): 229 to 517 s each on 16 vCPUs (AMD EPYC, Intel Xeon).", "levels of the glass in our DFT code, once with HSE06 and twice with dielectric-dependent PBE0, 6 runs (106 atoms): 232 to 875 s each on 16 vCPUs (AMD EPYC, Intel Xeon).", "melt and quench of the insulator on the channel with PET-MAD, 10 runs (290 atoms): 1,197 to 2,632 s each on 16 vCPUs (AMD EPYC).", "r²SCAN relaxation of the stack in our DFT code, 10 runs (380 atoms): 529 to 1,975 s each on 16 vCPUs (AMD EPYC, Intel Xeon)."]}